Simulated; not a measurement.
{"formula": "SrMg3SiN4", "space_group": "I4_1/a", "property": "point defect", "of": {"defect": "Al on Mg's site", "site": ["Mg", "16f", 0.0213, 0.4104, 0.5604]}, "method": {"name": "DD-RSH-CAM supercell at one k-point, with the atoms held where r²SCAN left them after a search in PBEsol, and corrected for its size", "program": "VASP 6.6.1, with our DFT code for the band gap and the permittivities, and pydefect 0.10.1 for the correction", "known_error": "Seventeen donors' levels were 0.19 eV from measured ones on average, but the six deeper than 0.1 eV were 0.4 off and the worst 1.7."}, "notes": ["Only the nearest neighbours are listed, so longer bonds may be left out.", "The remaining notes are on the crystal's structure and ground state.", "The gap in r²SCAN is typically 20 to 30% too narrow, by our tests."], "caution": "Some of these results are doubtful; see the notes after them.", "structure": {"origin_choice": 2, "cell": {"a": 11.519, "c": 13.543}, "sites": [["Sr", "16f", 0.2393, 0.0113, 0.3248], ["Mg", "16f", 0.0032, 0.3898, 0.8204], ["Mg", "16f", 0.0213, 0.4104, 0.5604], ["Mg", "16f", 0.0264, 0.4044, 0.0621], ["Si", "16f", 0.0358, 0.427, 0.3064], ["N", "16f", 0.0436, 0.096, 0.4171], ["N", "16f", 0.0531, 0.0767, 0.2001], ["N", "16f", 0.0804, 0.0749, 0.6856], ["N", "16f", 0.0934, 0.086, 0.9485]], "relaxed_in": "r²SCAN", "starting_structure": "a measured one from the Crystallography Open Database"}, "values": {"host_band_gap_eV": 4.41, "stable_charges": null, "transition_levels": [{"charges": "+1/-1", "above_valence_band_eV": null, "below_conduction_band_eV": null}]}, "ground_state": {"method": "r²SCAN", "program": "our DFT code", "energy_above_hull_meV_per_atom": 0, "magnetic_order": "none"}, "notes_on_the_results": {"notes": ["Charges from +1 to −1 were calculated, in a supercell of 72 atoms whose images lie 10.6 Å apart. There, at one mean-value k-point, away from Γ, VASP relaxed 13 defect structures with PBEsol, and then, with r²SCAN, the best at each charge that the defect held. A relaxation stops, often at its first step in the second functional, once it is predicted to gain under 4 meV more in the first or 8 meV in the second, and that gain is counted. One that runs out of steps may have up to 50 meV left. The size correction (after Kumagai and Oba) uses a static permittivity of 16.7 to 17.1 by axis. Of three sites it is on the one that is lowest at a charge of +1, by 0.03 and 0.11 eV in PBEsol. Its other charges were started only there, and on another site its levels may differ.", "VASP then ran DD-RSH-CAM on two of the defect's structures and on the perfect cell, with the atoms held. Those are the states that were stable in r²SCAN or might become so, and the hybrid hasn't tested any other charge. The valence-band top is the perfect cell's highest level, moved by r²SCAN's step from its k-point to the true top, and the gap of 4.4 eV is DD-RSH-CAM's by our DFT code. DD-RSH-CAM's share of exact exchange falls from 100% at short range to 22% at long range, which is the inverse of the crystal's electronic permittivity, and is half way between at 0.4 Å.", "As the Fermi level rises through the gap, the defect's charge seems to go from +1 to −1. (+1/−1) isn't settled: at a charge of 0, the search for a trapped electron found only one that has at most a quarter of its orbital on any one atom, and whose depth this method can't give. Whatever that state's energy, the charges +1 and −1 cross 4.09 eV above the valence-band top and 0.32 eV below the conduction-band bottom, so the donor level is at least that deep. The charge of −1 may not be stable at all, since the state at a charge of 0 may lie lower.", "Counting from the valence-band top, the study from r²SCAN's energies, in HSE06's gap of 3.8 eV, has (+1/−1) unsettled at 3.65 eV. Not all of that study's levels are settled.", "At a charge of +1, it has 4 N at 1.86 to 1.97 Å, where Mg had 4 N at 2.00 to 2.18 Å. At a charge of −1, it has 4 N at 1.87 to 1.94 Å, where Mg had 4 N at 2.00 to 2.18 Å."]}, "run_times": {"this_property": ["Our DFT code, r²SCAN DFPT permittivity and Born charges with their ground state (72 atoms, 16 k-points, further k-points of its own for the field's response): 1.7 min on 16 vCPUs (AMD EPYC).", "Our DFT code, RPA@r²SCAN dielectric matrix at one q-point with its ground state (72 atoms, 1 k-point, 3,748 empty bands, 100 eV screening cutoff): 5.4 min on 16 vCPUs (Intel Xeon).", "Our DFT code, DD-RSH-CAM single point (72 atoms, 2×2×2 k-mesh): 2.1 min on 32 vCPUs (AMD EPYC).", "Our DFT code, DD-RSH-CAM's screened stand-in single point with band energies (72 atoms, 2×2×2 k-mesh, bands at 2 k-points): 4.5 min on 32 vCPUs (AMD EPYC).", "Our DFT code, r²SCAN single point (72 atoms, 16 k-points): 28 s on 4 vCPUs (Intel Xeon 6975P-C).", "Our DFT code, HSE06 single point with band energies (72 atoms, 2×2×2 k-mesh, bands at 2 k-points): 3.5 min on 32 vCPUs (AMD EPYC).", "Our DFT code, r²SCAN single point with band energies (72 atoms, 3×3×3 k-mesh, bands at 4 k-points): 13 s on 16 vCPUs (AMD EPYC).", "Our DFT code, r²SCAN DFPT Γ-point phonons, permittivity and Born charges with their ground state (72 atoms, 16 k-points, further k-points of its own for the field's response): 5.7 min on 16 vCPUs (AMD EPYC).", "pydefect, finite-size charge corrections, 17 runs: 2 to 3 s each on 4 vCPUs (AMD EPYC), summing to 41 s.", "Its runs, timed or not, include those on the perfect crystal, and the semilocal search for the defect's structures."]}}